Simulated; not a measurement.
{"material": "amorphous Zn₅₃Sn₄₇ oxide", "family": "amorphous oxide semiconductors", "design": {"base": "Sn", "second": "Zn", "second_percent": 53, "third": null, "third_percent": 0, "fourth": null, "fourth_percent": 0}, "nominal_atomic_percent": {"O": 59.51, "Sn": 19.03, "Zn": 21.46}, "method": "One cell of this glass, which learned potentials quenched from the melt and DFT then relaxed. One cell's values scatter about the glass's. Springs kept the hot anions from pairing. So fast a quench leaves more disorder than a real glass has, and the composition may really crystallise or unmix. VASP then calculated the cells in r²SCAN+rVV10 at one k-point, without spin. A cell counts as relaxed if no force is over 0.15 eV/Å. A learned potential proposes how the ions follow a strain or a field, and directions in which it slides are pinned. That can leave one cell's modulus a fifth too high. The moduli are Voigt's averages, an upper bound. Neighbours are counted within 1.32 times the cation's usual distance to its three nearest anions, and their means are over the cations. The mean bond length averages each kind of bond's median. The formation energy is from the elements' crystals and molecules, whose runs had their own cutoff and k-meshes, with no correction. The electrons' responses are plain r²SCAN's. The spectrum is of independent electrons on a finer mesh, with the empty bands raised by HSE06's shift. Tauc's line is fitted where α is 30,000 to 200,000 per cm, and no gap is given where it ends well below the cells' lowest transitions. The index is at 633 nm, from ε∞ in a finite field, with that spectrum's dispersion.", "check_against_measurements": {"summary": "Against measurements on dense films and bulk glasses of oxides and oxynitrides, this method's mean error, and its root-mean-square error in a change, were: density 1% low and 5% (45 cases); Young's modulus 18% low and 21% (29 cases); index 1% high and 3% (34 cases); dielectric constant κ 3% low and 37% (76 cases); Tauc gap 13% low and 23% (31 cases, and 1 with no value). Over amorphous materials of all sorts, they were 1% high and 2% for 50 bond lengths, and 1% high and 13% for 53 coordination numbers. No formation energy or thermal conductivity was compared.", "properties": {"density": {"bar": "met", "least_change_taken_as_resolved": "12%"}, "Young's modulus": {"bar": "missed, with an error in a change of 21% (23% among films), against a bar of 11% and 64% for predicting no change", "least_change_taken_as_resolved": "26%"}, "refractive index": {"bar": "missed, with an error in a change of 4.1% among films, against a bar of 3.5% and 19% for predicting no change", "least_change_taken_as_resolved": "7%"}, "dielectric constant κ": {"bar": "missed, with an error in a change of 37% (45% among films), against a bar of 15% and 90% for predicting no change", "least_change_taken_as_resolved": "57%"}, "mean bond length": {"bar": "missed, with an error in a change of 2.7% among films, against a bar of 2% and 22% for predicting no change", "least_change_taken_as_resolved": "4%"}, "mean coordination number": {"bar": "missed, with an error in a change of 13% (15% among films), against a bar of 10% and 69% for predicting no change", "least_change_taken_as_resolved": "17%"}}}, "atoms_in_the_cell": {"O": 59, "Sn": 19, "Zn": 21}, "density_g_per_cm3": 6.126, "youngs_modulus_gpa": 122.795, "mean_coordination": 5.125, "mean_bond_length_angstrom": 2.037, "formation_energy_ev_per_atom": -1.68, "bulk_modulus_gpa": 116.204, "shear_modulus_gpa": 46.377, "failures": [], "structure_from_the_learned_potential": {"cubic_cell_side_angstrom": 10.749, "positions_angstrom": {"O": [[5.591, 3.855, 1.273], [0.689, 10.226, 3.312], [1.919, 5.282, 4.959], [5.408, 9.563, 10.44], [8.097, 8.946, 10.572], [4.914, 0.728, 7.321], [5.588, 10.285, 5.143], [6.129, 1.211, 1.491], [4.79, 3.113, 6.639], [7.33, 6.396, 2.36], [3.395, 9.863, 2.961], [9.158, 6.949, 9.426], [5.044, 1.586, 9.771], [8.481, 9.442, 4.794], [7.07, 4.797, 6.101], [9.407, 7.27, 6.622], [6.475, 7.64, 4.783], [2.347, 0.432, 7.992], [9.265, 1.983, 4.005], [1.231, 5.025, 9.934], [1.304, 2.036, 4.676], [6.665, 2.665, 4.132], [0.938, 4.572, 2.549], [3.438, 5.344, 1.257], [4.172, 1.926, 4.204], [9.404, 8.145, 1.923], [2.398, 10.487, 5.376], [4.186, 4.165, 9.004], [7.761, 1.07, 9.791], [6.679, 9.172, 7.981], [9.889, 3.097, 9.688], [0.567, 8.495, 8.733], [10.379, 2.365, 7.293], [7.061, 3.655, 8.912], [4.298, 5.651, 6.51], [2.082, 2.427, 9.729], [0.547, 5.359, 7.495], [4.623, 5.249, 3.568], [3.7, 8.068, 4.893], [2.206, 2.945, 7.165], [9.898, 4.28, 5.092], [6.273, 6.527, 8.04], [7.546, 1.845, 6.553], [4.574, 7.667, 2.153], [8.681, 0.313, 1.722], [10.663, 10.737, 10.674], [0.314, 2.212, 1.301], [2.934, 1.738, 1.865], [9.749, 5.645, 0.941], [9.82, 6.793, 4.075], [6.318, 6.61, 10.703], [10.456, 10.546, 6.309], [1.676, 7.327, 2.774], [3.784, 8.562, 7.803], [6.772, 9.237, 2.605], [2.524, 10.017, 0.019], [1.245, 7.765, 5.843], [3.676, 7.328, 10.062], [8.164, 2.975, 1.053]], "Sn": [[3.698, 2.145, 8.399], [5.707, 4.624, 7.725], [8.277, 6.899, 0.503], [5.661, 1.583, 5.585], [1.77, 1.056, 0.378], [2.636, 5.544, 3.065], [8.223, 3.291, 5.305], [5.408, 5.86, 1.681], [5.106, 8.874, 3.688], [9.418, 1.62, 0.264], [6.484, 2.717, 10.643], [5.37, 7.938, 9.149], [6.958, 10.21, 0.879], [10.745, 6.02, 5.673], [1.117, 1.149, 6.539], [1.919, 8.763, 4.16], [2.555, 0.875, 3.627], [8.174, 7.87, 3.586], [0.723, 3.597, 8.512]], "Zn": [[3.148, 4.142, 5.929], [7.085, 9.219, 6.118], [9.801, 9.117, 9.731], [10.257, 9.855, 1.802], [0.231, 4.186, 0.714], [6.113, 0.121, 8.817], [5.682, 5.876, 5.072], [3.128, 7.162, 6.552], [8.524, 2.354, 8.237], [3.937, 9.986, 6.517], [7.739, 1.895, 2.667], [0.116, 3.205, 3.66], [2.319, 9.365, 8.937], [8.09, 6.875, 7.837], [4.801, 2.513, 2.433], [9.67, 0.168, 4.565], [3.162, 5.425, 10.104], [3.685, 8.728, 0.816], [0.273, 6.539, 9.086], [10.652, 6.481, 2.376], [10.575, 8.774, 6.886]]}}, "structure_relaxed_by_dft": {"cubic_cell_side_angstrom": 10.742, "positions_angstrom": {"O": [[5.588, 3.858, 1.271], [0.691, 10.224, 3.309], [1.919, 5.281, 4.949], [5.403, 9.553, 10.434], [8.078, 8.942, 10.561], [4.914, 0.723, 7.319], [5.59, 10.282, 5.131], [6.111, 1.211, 1.496], [4.793, 3.104, 6.64], [7.323, 6.389, 2.366], [3.398, 9.856, 2.961], [9.155, 6.957, 9.418], [5.028, 1.577, 9.773], [8.491, 9.43, 4.791], [7.075, 4.784, 6.103], [9.392, 7.266, 6.605], [6.474, 7.637, 4.786], [2.346, 0.43, 7.99], [9.258, 1.986, 3.996], [1.231, 5.03, 9.921], [1.3, 2.036, 4.671], [6.657, 2.673, 4.132], [0.952, 4.572, 2.536], [3.438, 5.354, 1.256], [4.161, 1.928, 4.215], [9.394, 8.142, 1.91], [2.401, 10.476, 5.378], [4.191, 4.154, 9.008], [7.753, 1.06, 9.785], [6.687, 9.149, 7.975], [9.889, 3.094, 9.688], [0.572, 8.49, 8.729], [10.363, 2.365, 7.284], [7.049, 3.635, 8.902], [4.294, 5.64, 6.508], [2.075, 2.428, 9.721], [0.53, 5.351, 7.484], [4.62, 5.228, 3.571], [3.694, 8.044, 4.878], [2.207, 2.944, 7.159], [9.893, 4.282, 5.08], [6.262, 6.514, 8.048], [7.546, 1.826, 6.538], [4.579, 7.658, 2.158], [8.671, 0.318, 1.717], [10.651, 10.734, 10.656], [0.311, 2.206, 1.32], [2.939, 1.74, 1.868], [9.715, 5.616, 0.943], [9.825, 6.793, 4.059], [6.313, 6.603, 10.697], [10.443, 10.548, 6.309], [1.677, 7.33, 2.762], [3.791, 8.556, 7.793], [6.772, 9.227, 2.605], [2.526, 10.019, 0.024], [1.244, 7.758, 5.842], [3.66, 7.331, 10.056], [8.148, 2.971, 1.048]], "Sn": [[3.696, 2.139, 8.394], [5.704, 4.618, 7.72], [8.271, 6.901, 0.501], [5.659, 1.58, 5.581], [1.77, 1.063, 0.382], [2.641, 5.554, 3.062], [8.226, 3.281, 5.304], [5.409, 5.853, 1.681], [5.105, 8.868, 3.689], [9.411, 1.623, 0.269], [6.465, 2.711, 10.635], [5.363, 7.932, 9.147], [6.946, 10.205, 0.882], [10.738, 6.018, 5.664], [1.119, 1.151, 6.534], [1.915, 8.755, 4.159], [2.553, 0.872, 3.627], [8.174, 7.86, 3.586], [0.722, 3.6, 8.502]], "Zn": [[3.15, 4.132, 5.91], [7.086, 9.203, 6.113], [9.793, 9.114, 9.728], [10.248, 9.855, 1.805], [0.232, 4.184, 0.707], [6.119, 0.115, 8.804], [5.686, 5.867, 5.072], [3.132, 7.154, 6.553], [8.515, 2.341, 8.228], [3.936, 9.98, 6.518], [7.723, 1.896, 2.668], [0.12, 3.205, 3.641], [2.323, 9.348, 8.936], [8.072, 6.903, 7.831], [4.796, 2.527, 2.445], [9.659, 0.174, 4.559], [3.16, 5.417, 10.095], [3.671, 8.72, 0.829], [0.276, 6.541, 9.07], [10.651, 6.47, 2.354], [10.559, 8.772, 6.882]]}}, "run_times": ["melt and quench on the learned potential PET-MAD-S 1.6 (with VASP's single points, to correct its pressure), 6 runs (99 to 101 atoms): 2,330 to 6,195 s each on 16 vCPUs (AMD EPYC, Intel Xeon).", "r²SCAN+rVV10 relaxation in VASP, 6 runs (99 to 101 atoms): 693 to 2,599 s each on 16 vCPUs (AMD EPYC, Intel Xeon).", "r²SCAN response to a field in VASP, 4 runs (99 to 101 atoms): 2,096 to 3,708 s each on 16 vCPUs (AMD EPYC).", "r²SCAN+rVV10 force constants in VASP, 4 runs (99 to 101 atoms): 1,531 to 8,090 s each on 16 vCPUs (AMD EPYC, Intel Xeon).", "r²SCAN+rVV10 elastic constants in VASP, 6 runs (99 to 101 atoms): 2,512 to 7,165 s each on 16 vCPUs (AMD EPYC, Intel Xeon).", "HSE06 levels in VASP, 4 runs (99 to 101 atoms): 207 to 455 s each on 16 vCPUs (AMD EPYC, Intel Xeon).", "r²SCAN optical spectrum in VASP, 4 runs (99 to 101 atoms): 1,456 to 2,614 s each on 16 vCPUs (AMD EPYC, Intel Xeon)."]}